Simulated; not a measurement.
{"formula": "Y4Ta2Sn3C3", "space_group": "C2/c", "property": "electric field gradients and quadrupole couplings", "method": {"name": "r²SCAN", "program": "dft", "known_error": "In our tests on 74 crystals, 83 quadrupole couplings of various elements lay typically 10% from the measured ones, and within 25% four times in five, though small ones can be far off."}, "notes": ["The gradients are for atoms at rest. Vzz is the tensor's principal value of largest size. A coupling is the size of eQVzz/h, for the isotope's tabulated quadrupole moment Q (Stone, IAEA, INDC(NDS)-0833, 2021). A site's number counts its element's sites in the structure's order.", "Spin–orbit coupling is left out, which can move the gradients at and beside Ta and Sn. In our tests it moved some heavy elements' by next to nothing, and Bi's in Bi₂Se₃ by over half."], "structure": {"cell": {"a": 10.464, "b": 6.099, "c": 15.086, "beta": 104.02}, "sites": [["Y", "8f", 0.1159, 0.0728, 0.0937], ["Y", "8f", 0.2118, 0.0899, 0.4062], ["Ta", "8f", 0.0634, 0.4118, 0.9277], ["Sn", "4e", 0, 0.8616, 0.25], ["Sn", "8f", 0.1414, 0.4425, 0.2465], ["C", "4c", 0.25, 0.25, 0], ["C", "8f", 0.0732, 0.2803, 0.5002]], "relaxed_in": "r²SCAN", "starting_structure": "a calculated one from the Open Quantum Materials Database"}, "values": {"sites": {"Y1": {"Vzz_1e21_V_per_m2": 2.9, "asymmetry": 0.6}, "Y2": {"Vzz_1e21_V_per_m2": 2.48, "asymmetry": 0.62}, "Ta": {"Vzz_1e21_V_per_m2": 18.7, "asymmetry": 0.3, "Vzz_axis": "at 67° to its shortest bond (to C)", "isotope": "181Ta", "quadrupole_coupling_size_MHz": 1435, "highest_NQR_line_MHz": 305}, "Sn1": {"Vzz_1e21_V_per_m2": -24.2, "asymmetry": 0.16}, "Sn2": {"Vzz_1e21_V_per_m2": -24.8, "asymmetry": 0.0}, "C1": {"Vzz_1e21_V_per_m2": -0.7, "asymmetry": 0.2}, "C2": {"Vzz_1e21_V_per_m2": 0.7, "asymmetry": 0.42}}}, "ground_state": {"method": "r²SCAN", "program": "dft", "energy_above_hull_meV_per_atom": 106, "magnetic_order": "none"}, "notes_on_the_results": {"notes": ["By Löwdin's projections, Ta's d orbitals hold 3.79 electrons, and dxy + dx²−y² − (dxz + dyz)/2 − dz² is +0.14, with z along the axis of Vzz. These counts move charge from anions to cations, so they compare only between sites with like neighbours, and to about 0.03 electron. A positive imbalance makes Vzz more positive, but uneven p orbitals, which aren't counted, often outweigh it.", "At Y1, Y2, Sn1, Sn2, C1 and C2, a coarser mesh of k-points may change the gradient by up to a quarter, or by 0.04 × 10²¹ V/m² where it is small."]}, "run_times": {"this_property": ["r²SCAN single point with electric field gradients, 2 runs (24 atoms): 23 s (192 k-points) and 65 s (432 k-points) on 16 vCPUs (Intel Xeon).", "r²SCAN single point (24 atoms, 192 k-points): 43 s on 16 vCPUs (Intel Xeon).", "Together these used 35 vCPU-minutes."]}}